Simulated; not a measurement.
{"material": "amorphous Ni₅₃Fe₁₇Co₁₆B₁₄", "nominal_atomic_percent": {"B": 14.0, "Co": 16.0, "Fe": 17.0, "Ni": 53.0}, "how_its_cells_were_made": "The learned potential PET-OMat-S 1.0 cooled 4 melts of about 100 atoms (starting temperature 2700 to 3000 K) at 74 to 81 K/ps, with its pressure corrected to DFT's, to 45% of their starting temperature, and then to 300 K in a few ps. VASP, in r²SCAN at one k-point, with collinear spin from a ferromagnetic start, then relaxed each glass's atoms and volume at 0 K. So fast a quench leaves more disorder than a real glass has, and the composition may really crystallise or unmix.", "cell": "Number 4 of 4. One cell's values scatter about the glass's.", "atoms_in_the_cell": {"B": 14, "Co": 16, "Fe": 17, "Ni": 53}, "structure": {"method": "A learned potential's quench, relaxed in r²SCAN by VASP.", "cubic_cell_side_angstrom": 10.093, "positions_angstrom": {"B": [[6.12, 9.98, 5.56], [3.19, 1.42, 6.65], [8.69, 4.51, 7.04], [2.97, 7.78, 4.7], [2.89, 3.02, 1.36], [8.56, 3.59, 9.87], [3.48, 8.75, 8.14], [8.42, 0.67, 8.34], [2.45, 6.08, 0.99], [9.5, 5.12, 2.46], [9.12, 9.73, 1.06], [6.09, 7.23, 2.16], [9.48, 7.49, 6.22], [8.6, 2.04, 3.12]], "Co": [[1.61, 7.93, 8.14], [9.76, 6.24, 7.78], [5.07, 1.1, 1.7], [1.26, 6.03, 9.5], [8.19, 2.72, 8.01], [8.04, 8.75, 5.42], [6.72, 2.9, 0.1], [0.24, 1.5, 8.29], [1.38, 2.21, 0.08], [7.86, 7.6, 7.96], [8.7, 3.43, 1.7], [5.43, 5.11, 3.12], [5.37, 4.82, 9.44], [8.89, 9.44, 3.28], [8.31, 3.15, 5.48], [8.92, 0.95, 6.34]], "Fe": [[6.28, 9.24, 3.39], [3.59, 6.66, 9.03], [6.88, 5.12, 1.36], [0.7, 8.94, 2.1], [2.45, 9.25, 6.3], [8.21, 7.8, 1.73], [6.44, 1.82, 6.56], [5.92, 6.33, 7.76], [3.9, 9.62, 10.09], [3.73, 7.19, 6.62], [5.95, 7.93, 5.96], [9.52, 7.12, 3.96], [0.1, 1.31, 1.92], [6.59, 2.79, 2.64], [7.58, 1.03, 4.47], [1.83, 5.24, 7.24], [6.07, 0.8, 9.4]], "Ni": [[5.28, 1.26, 4.3], [3.12, 4.87, 2.33], [7.76, 5.05, 8.74], [2.97, 4.32, 9.77], [1.25, 1.16, 6.28], [7.89, 9.3, 9.67], [2.48, 7.18, 2.89], [1.84, 2.67, 2.95], [4.47, 6.64, 1.22], [5.41, 8.45, 8.63], [4.09, 4.83, 7.38], [0.73, 9.93, 9.98], [0.19, 3.97, 8.96], [8.8, 1.54, 10.09], [6.52, 4.16, 6.97], [4.18, 2.98, 5.96], [9.67, 9.15, 7.71], [7.93, 4.86, 3.72], [0.5, 6.67, 1.74], [9.07, 5.55, 0.45], [4.29, 9.33, 4.84], [0.24, 9.19, 5.36], [2.41, 2.88, 7.82], [6.77, 6.96, 10.02], [1.91, 3.51, 5.18], [6.12, 3.48, 4.75], [7.85, 6.15, 6.02], [1.36, 7.06, 5.63], [0.2, 3.24, 6.73], [7.51, 0.7, 1.81], [9.91, 3.49, 3.75], [2.93, 1.31, 4.64], [4.11, 3.07, 3.47], [2.04, 9.42, 3.84], [3.22, 5.52, 4.83], [1.0, 4.29, 1.27], [3.71, 1.9, 9.95], [2.46, 0.44, 8.37], [7.03, 9.74, 7.38], [4.71, 7.22, 3.78], [2.47, 0.68, 1.66], [4.65, 0.16, 7.14], [3.97, 9.05, 2.37], [9.94, 5.2, 5.53], [5.0, 2.7, 8.26], [2.27, 8.05, 0.54], [1.16, 5.33, 3.61], [5.96, 8.9, 0.98], [0.09, 1.23, 4.27], [5.48, 5.64, 5.47], [4.81, 3.6, 1.25], [7.09, 7.01, 3.85], [9.73, 7.79, 9.83]]}}, "density": {"method": "The volume that VASP's r²SCAN gave after the learned potential's quench.", "known_error": "Against 31 measured amorphous metals it was 3% high on average, and its root-mean-square error in a change was 9%.", "g_per_cm3": 8.32}}